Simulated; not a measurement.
{"formula": "Ca5AgGa4", "space_group": "P4/mmm", "property": "relaxed structure and formation energy", "method": {"name": "r²SCAN", "program": "dft", "known_error": "On alloys and other crystals with few anions or none in our tests, it missed measured formation enthalpies by 0.05 eV per atom and volumes by 1.5% on average. Its competing phases and elements may have used any of our builds. Put on one zero, their energies agreed within 0.13 meV per atom in nine of ten, but about one magnetic run in fifty ended in another state."}, "notes": ["A learned potential took the relaxation's first steps, and DFT finished it. No distortion of lower symmetry was looked for, except any that an order of spins or orbitals brings, so the crystal may be unstable against one.", "The hull is built from a list of measured and predicted phases of these elements, in the same method. Most of those were relaxed by a learned potential and then loosely by DFT, which in a few left the potential's cell as it was.", "In our tests the cohesive energies of 22 transition metals missed by 0.4 eV per atom on average, and a compound carries its elements' errors in proportion.", "The states at the Fermi level are averaged over about 0.1 eV.", "A label such as Ca1 counts that element's sites, in the structure's order.", "The formation energy is relative to fcc Ca, fcc Ag and α-Ga.", "Our list of phases has no other structure of this formula, so none was compared."], "structure": {"cell": {"a": 3.659, "c": 18.24}, "sites": [["Ca", "1a", 0, 0, 0], ["Ca", "2g", 0, 0, 0.1985], ["Ca", "2g", 0, 0, 0.3969], ["Ag", "1d", 0.5, 0.5, 0.5], ["Ga", "2h", 0.5, 0.5, 0.1012], ["Ga", "2h", 0.5, 0.5, 0.2969]], "relaxed_in": "r²SCAN", "before_relaxation": {"source": "a calculated one from the Alexandria database", "space_group": "P4/mmm", "cell": {"a": 3.702, "c": 18.179}, "sites": [["Ca", "1a", 0, 0, 0], ["Ca", "2g", 0, 0, 0.1978], ["Ca", "2g", 0, 0, 0.3955], ["Ag", "1d", 0.5, 0.5, 0.5], ["Ga", "2h", 0.5, 0.5, 0.1011], ["Ga", "2h", 0.5, 0.5, 0.2949]]}}, "values": {"formation_energy_eV_per_atom": -0.44, "energy_above_hull_meV_per_atom": 49, "cohesive_energy_eV_per_atom": 2.9, "band_gap_eV": 0.0, "states_at_fermi_level_per_eV_per_atom": 0.45, "unenhanced_sommerfeld_coefficient_mJ_per_K2_per_mol_of_atoms": 1.06, "density_g_per_cm3": 3.99, "volume_Å3_per_atom": 24.42, "magnetic_order": "none", "dimensions_of_bonding": 3, "is_polar": false, "nearest_neighbours_Å": {"Ca–Ga": 3.14, "Ca–Ag": 3.2}, "neighbours": {"Ca1": "8 Ga at 3.18 Å and 6 Ca (2 at 3.62 and 4 at 3.66 Å)", "Ca2": "8 Ga (4 at 3.14 and 4 at 3.15 Å) and 6 Ca (2 at 3.62 and 4 at 3.66 Å)", "Ca3": "4 Ga at 3.16 Å, 4 Ag at 3.20 Å and 6 Ca (1 at 3.62, 4 at 3.66 and 1 at 3.76 Å)", "Ag": "8 Ca at 3.20 Å and 4 Ag at 3.66 Å", "Ga1": "8 Ca (4 at 3.14 and 4 at 3.18 Å)", "Ga2": "8 Ca (4 at 3.15 and 4 at 3.16 Å)"}, "shortest_distances_of_other_pairs_Å": {"Ga–Ga": 3.57, "Ag–Ga": 3.7}, "lowest_mixture_of_other_formulas": [{"formula": "Ca8Ga7", "space_group": "P2_13", "share_of_atoms": 0.75, "formation_energy_eV_per_atom": -0.519, "structure_is_by_analogy": true}, {"formula": "CaAgGa", "space_group": "Imm2", "share_of_atoms": 0.15, "formation_energy_eV_per_atom": -0.464, "structure_is_by_analogy": true}, {"formula": "CaAg", "space_group": "Cmcm", "share_of_atoms": 0.1, "formation_energy_eV_per_atom": -0.306, "structure_is_from": "the Materials Project"}], "energy_above_that_mixture_meV_per_atom": 49}, "notes_on_the_results": {"notes": ["No lower state came from starting with parallel or opposed spins."]}, "run_times": {"relaxation_and_ground_state": ["The learned potential PET-MAD, first guess at the structure, which DFT may not use (10 atoms): 14 s on 4 vCPUs (AMD EPYC).", "r²SCAN single point, 10 runs: from 9 s (10 atoms, 162 k-points, light settings) to 37 s (20 atoms, 64 k-points, spin-polarised, light settings) on 4 vCPUs (AMD EPYC), summing to 3.5 min.", "r²SCAN single point (20 atoms, 81 k-points, spin-polarised, light settings): 14 s on 16 vCPUs (AMD EPYC).", "r²SCAN relaxation (10 atoms, 162 k-points, 4 steps): 10 s on 16 vCPUs (AMD EPYC).", "r²SCAN single point with band energies (10 atoms, 256 k-points, bands at 124 k-points): 10 s on 16 vCPUs (AMD EPYC).", "Together these used 24 vCPU-minutes."]}}